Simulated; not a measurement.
{"formula": "CaNi2(P2O7)2", "space_group": "P1", "property": "band gap", "method": {"name": "HSE06, without phonons or spin–orbit coupling", "program": "dft", "known_error": "In our tests on 44 magnetic insulators of 3d metals, HSE06 missed the measured gap, mostly an edge of absorption, by 0.7 eV on average, and was usually too wide."}, "notes": ["Whether the gap is direct is judged in the zone of the magnetic cell, which is twice as large as the crystal's primitive cell and folds its bands.", "HSE06 can hold up moments and open a false gap in a compound that is really a metal, as many with one d electron or a mixed valence are.", "The remaining notes are on the crystal's structure and ground state.", "r²SCAN+U can choose the wrong magnetic order, or give one to a crystal that really has none."], "structure": {"cell": {"a": 6.425, "b": 6.437, "c": 6.544, "alpha": 67.09, "beta": 84.11, "gamma": 88.51}, "sites": [["Ca", "1a", -0.0119, -0.0012, -0.0087], ["Ni", "1a", 0.452, 0.971, 0.6439], ["Ni", "1a", 0.7405, 0.5503, 0.8487], ["P", "1a", 0.2318, 0.5103, 0.9634], ["P", "1a", 0.474, 0.0913, 0.1132], ["P", "1a", 0.7164, 0.4312, 0.3804], ["P", "1a", 0.9575, 0.0028, 0.5176], ["O", "1a", 0.002, 0.8919, 0.3572], ["O", "1a", 0.0542, 0.4479, 0.8618], ["O", "1a", 0.1385, 0.0213, 0.6416], ["O", "1a", 0.1497, 0.6483, 0.097], ["O", "1a", 0.3148, 0.2811, 0.1354], ["O", "1a", 0.3778, 0.0001, 0.9594], ["O", "1a", 0.4234, 0.6307, 0.8067], ["O", "1a", 0.49, 0.93, 0.3478], ["O", "1a", 0.511, 0.3007, 0.4856], ["O", "1a", 0.681, 0.2121, 0.9964], ["O", "1a", 0.7174, 0.6003, 0.1445], ["O", "1a", 0.7603, 0.5254, 0.5518], ["O", "1a", 0.7707, 0.9002, 0.6986], ["O", "1a", 0.8928, 0.2568, 0.372]], "relaxed_in": "r²SCAN+U (U = 2.4 eV on Ni)", "starting_structure": "a calculated one from the Alexandria database"}, "values": {"band_gap_eV": 1.11, "gap_type": "indirect, but nearly direct", "least_direct_gap_eV": 1.12, "sizes_of_the_largest_moments_within_atomic_spheres_μB": {"Ni": 1.82, "O": 0.41}}, "ground_state": {"method": "r²SCAN+U", "program": "dft", "energy_above_hull_meV_per_atom": 109, "band_gap_eV": 0.4, "magnetic_order": "antiferromagnetic"}, "run_times": {"this_property": ["HSE06 single point with band energies (42 atoms, 18 k-points, bands at 7 k-points, spin-polarised): 4.2 min on 16 vCPUs (AMD EPYC)."]}}